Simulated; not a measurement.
{"property": "XPS core-level shifts at a defect", "host": "zinc-blende BAs", "formula": "BAs", "space_group": "F-43m", "defect": "As on a site of B next to a vacancy of B", "symbol": "As_B–v_B(-1)", "charge": -1, "series": ["Core-level shifts of the host's atoms around native defects in zinc-blende BAs"], "method": "Every value is calculated by DFT, and not measured, in the plane-wave PAW program VASP 6.6.1. The cell has 216 sites, on a lattice from r²SCAN in our DFT code, with one mean-value k-point, a cutoff of 320 eV and the PAW files As_GW and B_GW. The start is the lowest state of this charge in an earlier search of many sites, shapes and spins, in r²SCAN and HSE06. Its relaxation is in the meta-GGA r²SCAN, as a closed shell. That state's bonds, charges and core levels are used to choose at most three atoms, within 5.5 Å of the defect. On that structure, r²SCAN, the screened hybrid HSE06 and the GGA PBEsol give each one's binding energy as the difference of two total energies (ΔSCF), without and with a whole core hole. Its electron leaves the cell, the valence electrons relax, and the atoms and the other core electrons are held. The hole has no spin, and there is no spin–orbit coupling. Such an energy holds a constant of the PAW file, so only its shift is given, from a reference in the same supercell. Our own code aligns each cell with the perfect one by its far atoms' core levels, and takes out the potential of a charged defect's images, as Kumagai and Oba's point charges (Phys. Rev. B 89, 195205) in the crystal's calculated static permittivity. The warm-ups start from neutral atoms' density, which in a charged cell draws a harmless warning from VASP's mixer (BRMIX).", "definitions": "A positive shift is to a higher binding energy. It's that between two peaks of one sample, with one Fermi level, in the limit of few defects. A defect that moves the Fermi level also moves all the peaks together, which isn't counted. A charged defect's own potential is counted, with no screening by free carriers or by a nearby defect of the other sign. The initial-state part is from the Kohn–Sham core level in the ground state, and the screening part is the rest, which is negative where the electrons screen the hole better than at the reference. The final state is the one that an SCF with a closed shell reached, and there are no satellites, widths or intensities. Few atoms lie beside a dilute defect, so a shift doesn't show that its peak could be seen. A small v is a vacancy.", "lab_check": "This method missed its lab check, whose mark was a mean miss of 25%. On 36 shifts of a host's atom with one or two known bonds changed, r²SCAN's mean miss was 0.63 eV, or 56% of the measured shifts' mean size (59% in HSE06 and 52% in PBEsol). Of the 34 that were measured at 0.3 eV or more, it gave 33 the right sign and 1 almost no shift, but it gave the smaller shift of Si–H in silicon the wrong sign. All are lines of O, C, Si, Ge or As, so no metal's line was checked, and none was measured at a lone defect in a bulk crystal. They are of the same bond at a surface, at an interface or in a film, where its strain, screening and charge differ. Our shift was too large in 13 of the 14 where our defect was charged (mostly O–H), and too small in 15 of the 22 where it was neutral. On 6 shifts between two forms of a guest, mostly in heavily doped or implanted samples, r²SCAN's mean miss was 2.55 eV (89%), with every sign right. Most of that miss is from two shifts in SiO₂ between forms of opposite charge, which it made about 2.5 times too large.", "known_error": "In our tests in r²SCAN, a cell about twice as large moved 35 shifts at 16 charged defects by a mean 0.02 eV (1.5% of their mean size) and at most 0.08, and 12 shifts at 6 neutral ones by a mean 0.04 eV (6%) and at most 0.15, at a deep defect in silicon. A cutoff of 600 eV with harder PAW files for the light elements moved 20 shifts by a mean 0.01 eV (0.7%). Like atoms' core levels in the perfect cells differ by up to 0.04 eV, and mostly by under 0.01, so a shift of under 0.1 eV means little. Searching 61 defects again, with three times the random moves, found a lower state at 7 of their 183 stable charges (4%).", "notes": ["With one k-point, atoms that should be alike beside a deep defect in silicon can differ in their places and shifts, and the most shifted of them is the one given. This host has shown the same error.", "This PAW file for As freezes the shallow 3d shell that holds the hole, which can put its shifts off, above all beside O or F. ", "In our test on one pair of gas molecules, the frozen core of this PAW file for B made the B 1s shift 7% larger than all-electron ΔSCF's in PySCF."], "lines": [{"line": "As 3d", "atom": "As1", "which": "part of the defect itself, on no site of As's own or sharing one", "neighbours_in_r²SCAN": "4 As at 2.37 to 2.40 Å", "against": "the line of As in the perfect crystal", "note": "With the hole the far atoms feel only part of the charge that they do of a hole in the perfect crystal (71% in r²SCAN and 70% in PBEsol). So some charge may have fallen towards that hole, or another final state may lie close by, and this shift is less sure.", "shift_eV": {"r²SCAN": 0.04, "HSE06": 0.09, "PBEsol": -0.02}, "agreement_between_methods": "The three methods agree that it's within 0.1 eV of zero. They span 0.11 eV.", "parts_in_r²SCAN_eV": {"initial_state": 0.47, "screening": -0.43}, "alignment_and_images_included_in_r²SCAN_eV": -0.27, "reference_sites_in_r²SCAN": [{"neighbours": "4 B at 2.07 Å"}]}, {"line": "As 3d", "atom": "As4", "which": "of the As at and around the defect, the one with the largest initial-state shift, which is on or near a site of its own, 2.0 Å from the nearest part of the defect", "neighbours_in_r²SCAN": "3 B at 2.07 Å", "against": "the line of As in the perfect crystal", "shift_eV": {"r²SCAN": -1.77, "HSE06": -1.79, "PBEsol": -1.65}, "agreement_between_methods": "The three methods agree on the sign. They span 0.14 eV, or 8% of their mean size.", "parts_in_r²SCAN_eV": {"initial_state": -1.73, "screening": -0.04}, "alignment_and_images_included_in_r²SCAN_eV": -0.26, "reference_sites_in_r²SCAN": [{"neighbours": "4 B at 2.07 Å"}]}, {"line": "B 1s", "atom": "B17", "which": "of the B at and around the defect, the one with the largest initial-state shift, which is on or near a site of its own, 3.4 Å from the nearest part of the defect", "neighbours_in_r²SCAN": "4 As at 2.05 to 2.08 Å", "against": "the line of B in the perfect crystal", "shift_eV": {"r²SCAN": -0.69, "HSE06": -0.7, "PBEsol": -0.66}, "agreement_between_methods": "The three methods agree on the sign. They span 0.04 eV, or 6% of their mean size.", "parts_in_r²SCAN_eV": {"initial_state": -0.68, "screening": -0.01}, "alignment_and_images_included_in_r²SCAN_eV": -0.26, "reference_sites_in_r²SCAN": [{"neighbours": "4 As at 2.07 Å"}]}], "structure_in_r²SCAN": {"shape": "One As lies on a 4-fold site of B, with 4 As at 2.37 to 2.40 Å. A 4-fold site of B is empty, 3.26 Å from the As. Of the host's other atoms, these have drawn together: As–As from 3.38 to 2.74 Å.", "largest_force_eV_per_Å": 0.02, "triplet_above_the_closed_shell_at_this_structure_and_k_point_eV": 0.93, "nearest_and_most_shifted_atoms": {"columns": "atom, x, y and z (Å from the defect's middle), and initial-state shift (eV; As 3d and B 1s) from its own site in the perfect crystal, or for one of the defect's own atoms from its reference", "rows": ["As1 -0.069 1.152 -1.152 +0.47", "As2 -1.128 -0.371 0.371 -0.84", "As3 1.222 -2.331 -0.009 -1.73", "As4 1.222 0.009 2.332 -1.73", "As5 -1.187 -2.309 2.310 -1.12", "As6 -1.239 2.607 -2.607 +0.21", "As7 1.393 2.543 0.087 +0.29", "As8 1.393 -0.087 -2.542 +0.29", "B9 -2.328 1.178 1.186 -0.48", "B10 -2.329 -1.186 -1.178 -0.49", "B11 0.050 -3.504 3.504 -0.37", "B12 2.466 -3.543 1.112 -0.67", "B13 2.467 -1.112 3.543 -0.67", "B14 2.492 -1.229 -1.219 -0.44", "B15 2.492 1.219 1.229 -0.44", "B16 -2.354 1.235 -3.662 -0.03", "B17 0.110 1.243 3.561 -0.68", "B18 0.110 -3.561 -1.243 -0.68"]}, "primitive_cell_Å": ["2.3922 -2.3922 0.0000", "-2.3922 0.0000 -2.3922", "2.3922 2.3922 0.0000"], "supercell_matrix": [[-3, 0, 3], [-3, 0, -3], [-3, -6, -3]], "nearest_image_Å": 14.4}, "run_times": ["r²SCAN relaxation in VASP, with core levels and a triplet's single point (215 atoms): 638 s on 16 vCPUs (AMD EPYC).", "r²SCAN relaxation of the perfect cell in VASP, with core levels (216 atoms): 388 s on 16 vCPUs (AMD EPYC).", "r²SCAN single point in VASP, and its Bader charges in critic2 (216 atoms): 219 s on 16 vCPUs (Intel Xeon).", "r²SCAN single points without a core hole and with each, in VASP, from a semilocal warm-up, 3 runs (215 to 216 atoms): 342 to 729 s each on 16 vCPUs (AMD EPYC, Intel Xeon).", "HSE06 single point without a core hole, in VASP, from a semilocal warm-up, 2 runs (215 to 216 atoms): 665 to 762 s each on 16 vCPUs (AMD EPYC, Intel Xeon).", "HSE06 single point with a core hole, in VASP, from a semilocal warm-up, 5 runs (215 to 216 atoms): 546 to 1,280 s each on 16 vCPUs (AMD EPYC, Intel Xeon).", "PBEsol single points without a core hole and with each, in VASP, from a semilocal warm-up, 3 runs (215 to 216 atoms): 157 to 360 s each on 16 vCPUs (AMD EPYC, Intel Xeon).", "PBEsol single point without a core hole, in VASP, from a semilocal warm-up (216 atoms): 89 s on 16 vCPUs (AMD EPYC)."]}